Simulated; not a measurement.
{"formula": "Cu2NbV3(PO4)6", "space_group": "P1", "property": "effective masses", "method": {"name": "r²SCAN+U without spin–orbit coupling or phonons, as the bare bands' conductivity masses, averaged over each edge's carriers at 300 K", "program": "The DFT code and BoltzTraP2 26.3.1"}, "notes": ["A carrier's mass is the harmonic mean over directions.", "The distance to the next band is the least at one k-point, among the states within 0.1 eV of the edge.", "A density-of-states mass is that of one band with both spins which would hold as many carriers.", "The moments are held in their order, which a real crystal may have lost at 300 K. Another order, even of nearly the same energy, can halve or double a heavy mass.", "Values are capped at 50 mₑ. A heavier mass is only rough, and the interpolation's noise can make it far too light.", "These masses can depend strongly on the U, and with the same U two codes differed by a quarter in one of our tests. Real carriers in such a crystal may hop as small polarons, which are left out.", "Coordinates of k are in the reciprocal axes of the conventional cell.", "The remaining notes are on the crystal's structure and ground state.", "r²SCAN binds monovalent Cu in oxides too weakly against divalent Cu and the metal, by about 0.1 eV for each Cu atom in our test against measurement. So it makes Cu₂O unstable against CuO and Cu, though the real one is stable.", "r²SCAN+U can choose the wrong magnetic order, or give one to a crystal that really has none.", "With a U, an order of the d orbitals can distort a crystal far more than it really does."], "caution": "Some of these results are doubtful; see the notes after them.", "values": {"electron_mass_mₑ": "over 50", "electron_masses_by_direction_mₑ": {"at 18° from the normal to the ac plane": 36, "at 18° from [101]": "over 50", "at 13° from [10−1]": "over 50"}, "electron_density_of_states_mass_mₑ": 13, "effective_density_of_conduction_states_at_300_K_per_cm3": 1.2e+21, "conduction_bottom_at": "near k = (0.27, 0.16, 0.24)", "distance_to_the_next_conduction_band_of_its_spin_eV": 0.19, "distance_to_the_conduction_bottom_of_the_other_spin_eV": 1.78, "hole_mass_mₑ": 43, "hole_masses_by_direction_mₑ": {"at 15° from the normal to the ac plane": 21, "at 13° from c": "over 50", "at 27° from the normal to the bc plane": "over 50"}, "hole_density_of_states_mass_mₑ": 12, "effective_density_of_valence_states_at_300_K_per_cm3": 1.1e+21, "valence_top_at": "zone-boundary point k = (0.5, 0, 0)", "distance_to_the_next_valence_band_of_its_spin_eV": 0.22, "distance_to_the_valence_top_of_the_other_spin_eV": 1.08}, "structure": {"cell": {"a": 8.585, "b": 8.617, "c": 8.657, "alpha": 90.51, "beta": 119.05, "gamma": 119.74}, "sites": [["Cu", "1a", 0, 0, 0], ["Cu", "1a", 0.0927, 0.7482, 0.4131], ["Nb", "1a", 0.2246, 0.6909, 0.9421], ["V", "1a", 0.2262, 0.2004, 0.4535], ["V", "1a", 0.6447, 0.419, 0.0989], ["V", "1a", 0.6535, 0.9273, 0.6], ["P", "1a", 0.1578, 0.297, 0.7904], ["P", "1a", 0.1582, 0.5259, 0.2832], ["P", "1a", 0.4419, 0.0248, 0.7706], ["P", "1a", 0.4509, 0.1035, 0.2788], ["P", "1a", 0.7239, 0.5938, 0.7828], ["P", "1a", 0.7367, 0.8203, 0.2783], ["O", "1a", 0.1167, 0.4553, 0.7806], ["O", "1a", 0.158, 0.5606, 0.1103], ["O", "1a", 0.1597, 0.2537, 0.6227], ["O", "1a", 0.1757, 0.3637, 0.3126], ["O", "1a", 0.2565, 0.1006, 0.2569], ["O", "1a", 0.278, 0.0113, 0.57], ["O", "1a", 0.2927, 0.8323, 0.7841], ["O", "1a", 0.3318, 0.7147, 0.4509], ["O", "1a", 0.341, 0.9318, 0.1138], ["O", "1a", 0.3706, 0.3756, 0.9789], ["O", "1a", 0.5169, 0.7443, 0.0911], ["O", "1a", 0.5248, 0.1887, 0.9184], ["O", "1a", 0.5352, 0.4205, 0.6146], ["O", "1a", 0.5844, 0.0887, 0.4645], ["O", "1a", 0.5957, 0.2862, 0.2597], ["O", "1a", 0.623, 0.0246, 0.7814], ["O", "1a", 0.7188, 0.8529, 0.4394], ["O", "1a", 0.7318, 0.7771, 0.7713], ["O", "1a", 0.7377, 0.5693, 0.9632], ["O", "1a", 0.7883, 0.6683, 0.2912], ["O", "1a", 0.9117, 0.9928, 0.2745], ["O", "1a", 0.9364, 0.6396, 0.8089], ["O", "1a", 0.9522, 0.4918, 0.2616], ["O", "1a", 0.9798, 0.1241, 0.795]], "relaxed_in": "r²SCAN+U (U = 1 eV on V)", "starting_structure": "a calculated one from the Materials Project"}, "ground_state": {"method": "r²SCAN+U", "program": "dft", "energy_above_hull_meV_per_atom": 23, "magnetic_order": "ferrimagnetic"}, "notes_on_the_results": {"notes": ["The conduction band comes within 0.02 eV of its bottom at the zone-boundary point k = (0.5, 0, 0) too.", "Electrons, whose edge lies at a point near k = (0.27, 0.16, 0.24): 35.8 mₑ at 18° from the normal to the ac plane, 210 at 18° from [101] and 380 at 13° from [10−1], with a harmonic mean of 85. Their band comes within 0.02 eV of that edge at the zone-boundary point k = (0.5, 0, 0), where the gap counts as direct. Their density-of-states mass, that of one band with both spins which would hold as many carriers as all their valleys do, is 13.4 mₑ. At the edge's own wavevector, the next band of its spin lies 0.26 eV higher. Among the states within 0.1 eV of the edge, that vertical distance falls to about 0.19 eV. The other spin's edge lies about 1.78 eV higher.", "Holes, whose edge lies at the zone-boundary point k = (0.5, 0, 0): 20.7 mₑ at 15° from the normal to the ac plane, 67 at 13° from c and 150 at 27° from the normal to the bc plane, with a harmonic mean of 42.8. Their density-of-states mass, that of one band with both spins which would hold as many carriers as all their valleys do, is 12.1 mₑ. At the edge's own wavevector, the next band of its spin lies 0.28 eV lower. Among the states within 0.1 eV of the edge, that vertical distance falls to about 0.22 eV. The other spin's edge lies about 1.08 eV lower.", "HSE06 puts the conduction bottom at zone-boundary point k = (0.5, 0, −0.5), so the electrons' masses may differ from these.", "HSE06 puts the valence top at zone-boundary point k = (0.5, 0, −0.5), so the holes' masses may differ from these.", "The gap of these bands, 0.11 eV, is well under HSE06's, 0.29, but HSE06 can overstate the gaps of such compounds, so either may be the nearer.", "The real crystal may be a metal, without these band edges.", "The remaining notes are on the crystal's structure and ground state.", "The crystal's relaxation moved far from the starting structure.", "The crystal's relaxation began in space group R3 with 36 atoms in the primitive cell, and didn't keep that symmetry.", "The crystal has moments on Cu, which has no U, and in our tests on such compounds so narrow a gap in r²SCAN+U was typically a seventh of HSE06's."], "on_the_method": {"known_error": "We have no test on magnets or on bands as narrow as its electrons' and holes', whose masses depend strongly on the functional and the U, and whose real carriers often hop as small polarons."}}, "run_times": {"this_property": ["r²SCAN+U single point with band energies, 5 runs (36 atoms, 120 k-points, spin-polarised): from 2.0 min (bands at 2 k-points) to 8.3 min (bands at 320 k-points) on 16 vCPUs (AMD EPYC), summing to 24 min.", "BoltzTraP2, band interpolation and Boltzmann transport (36 atoms, 6 bands, 164 irreducible k-points): 3 s on 4 vCPUs (AMD EPYC).", "Together these used 6.5 vCPU-hours."]}}